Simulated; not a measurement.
{"formula": "NH4Cu(HSeO3)2Cl", "space_group": "Pnma", "property": "lattice thermal conductivity", "of": {"temperature_K": 300}, "method": {"name": "the phonons' Boltzmann equation by relaxation times, with three-phonon and isotope scattering but none by spins, and wave-like tunnelling between branches, on forces from r²SCAN", "program": "The DFT code and phono3py 4.13, with our own scripts for the force constants", "known_error": "In our tests near 300 K, some in PBEsol, crystals that were too anharmonic for this method or had imaginary modes came out at 0.3 to 4 times the measured value."}, "notes": ["The crystal is taken as perfectly ordered, and any mixing of its elements on one kind of site, as in a solid solution, would usually lower the conductivity, and greatly if their masses differ widely.", "The forces are those of the antiferromagnetic state that was calculated, at 0 K. Heat that the spins carry is left out, and so is their scattering of phonons. That scattering would lower the lattice's part, above all where the spins are disordered. In our test at 300 K, MnF₂, MnO and MnTe, and NiO and Fe₂O₃ with a U, came out at 0.7 to 1.4 times their measured conductivities, but Cr₂O₃ at 3.4 times.", "Hydrogen's zero-point motion is large, and its effect on the force constants is left out.", "The remaining notes are on the crystal's structure and ground state.", "r²SCAN binds monovalent Cu in oxides too weakly against divalent Cu and the metal, by about 0.1 eV for each Cu atom in our test against measurement. So it makes Cu₂O unstable against CuO and Cu, though the real one is stable.", "r²SCAN can choose the wrong magnetic order, or give one to a crystal that really has none."], "caution": "Some of these results are doubtful; see the notes after them.", "values": {"conductivity_W_per_m_K": null}, "structure": {"cell": {"a": 8.937, "b": 12.142, "c": 7.26}, "sites": [["N", "4c", 0.1751, 0.25, 0.3496], ["H", "4c", 0.08, 0.25, 0.4282], ["H", "4c", 0.1423, 0.25, 0.2126], ["H", "8d", 0.0547, 0.5755, 0.6082], ["H", "8d", 0.2365, 0.1804, 0.3768], ["Cu", "4a", 0, 0, 0], ["Se", "8d", 0.1922, 0.5765, 0.3406], ["Cl", "4c", 0.0235, 0.25, 0.9508], ["O", "8d", 0.0446, 0.501, 0.2616], ["O", "8d", 0.1087, 0.6341, 0.5362], ["O", "8d", 0.2089, 0.5273, 0.9403]], "relaxed_in": "r²SCAN", "starting_structure": "a calculated one from the Materials Project"}, "ground_state": {"method": "r²SCAN", "program": "dft", "energy_above_hull_meV_per_atom": 45, "magnetic_order": "antiferromagnetic"}, "notes_on_the_results": {"notes": ["The conductivity isn't settled, since the fitted force constants give imaginary phonons, among them one of 9i cm⁻¹ at Γ, with 34% of its kinetic energy on Se, 33% on Cu, 22% on O and 10% on Cl, which may be the fit's error or a real instability.", "With the imaginary modes simply left out, phono3py gives 0.92 W/(m K) at 300 K, as a mean over directions, with principal values from 0.71 to 1.0. That is by relaxation times and tunnelling, and without four-phonon scattering. It may be far off, and counts as no value. In our test in DFT, five real crystals with modes of up to 110i cm⁻¹ came out at 0.3 to 1.9 times their measured conductivities.", "Its harmonic spectrum, by frozen waves, leaves it unsettled whether any mode is imaginary. The lowest came out at 12i cm⁻¹ at Γ.", "The remaining notes are on the crystal's structure and ground state.", "Without a U, the gap in r²SCAN of a compound with moments on an open d shell can be several times too narrow."]}, "run_times": {"this_property": ["Drawing of randomly displaced supercells: 6 s on 4 vCPUs (AMD EPYC).", "r²SCAN single point, 40 runs (spin-polarised): from 61 s (204 atoms, 4 k-points) to 7.4 min (340 atoms, 2×2×2 k-mesh) on 16 vCPUs, summing to 1.7 h.", "PBEsol+U single point, 2 runs (68 atoms, 18 k-points, spin-polarised): 23 to 27 s each on 16 vCPUs (Intel Xeon).", "PBEsol+U search for the lowest filling of the orbitals (68 atoms, 4 k-points, spin-polarised, light settings): 1.8 min on 4 vCPUs (Intel Xeon).", "PBEsol+U relaxation, 2 runs (68 atoms, spin-polarised): 61 s (72 k-points, 2 steps) and 77 s (18 k-points, 10 steps) on 16 vCPUs.", "PBEsol+U single point with band energies, 2 runs (68 atoms, 72 k-points, spin-polarised): 2.0 min (bands at 60 k-points) and 2.5 min (bands at 57 k-points) on 16 vCPUs (Intel Xeon).", "PBEsol+U DFPT permittivity and Born charges with their ground state (68 atoms, 24 k-points, further k-points of its own for the field's response, spin-polarised): 3.8 min on 16 vCPUs (Intel Xeon).", "phono3py, harmonic phonons, after a fit of force constants to given forces (68 atoms, 45 q-points): 9.8 min on 16 vCPUs (AMD EPYC).", "phono3py, phonon Boltzmann transport by relaxation times with three-phonon scattering, after a fit of force constants to given forces (68 atoms, 45 q-points): 14 min on 16 vCPUs (AMD EPYC).", "Together these used 36 vCPU-hours."]}}